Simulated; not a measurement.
{"series": "Core levels of the products of the adsorption of the compounds MCl5 on bare NiSi(010), in the setting Pnma, whose b is the shortest axis", "what_changes": "the central atom M", "about": "These values are gathered from the members' own records, and the series may have further members that aren't given here. A pair of members is compared in the methods that have both. The methods disagree on it if two put it in opposite orders, each by more than any stated margin, and it's otherwise too close to tell if one is within that margin. Signs are counted likewise. A percentage is null where the mean size is within the margin. Agreement between methods doesn't show that they're right.", "quantities": [{"quantity": "shift of the named atom's line from the free molecule's, in eV", "methods_and_checks": ["Plane-wave PAW DFT in VASP 6.6.1, as the difference of total energies with and without a core hole, corrected on a surface for the hole's periodic images. Each functional takes the same structure, which r²SCAN+rVV10 in our DFT code relaxed, mostly from a learned potential's proposal. Each element's binding energies are tied to one measured line, so the functionals' agreement on their size shows little, and it's their changes between members that test them. The runs have a frozen core, and on our test molecules r²SCAN's 2p shifts of Al, Si, P and S were on average 6 to 7% larger than all-electron PySCF's, by up to 0.6 eV, and some metals' were off by as large a share or more. A small shift whose initial- and final-state parts nearly cancel can be off by a larger one. A member with unlike atoms of an element gives the sort that its note names. Unless the quantity names an element, that atom can be of another element from one member to the next, as the one that binds comes first. Outside metals each face has its own zero, its vacuum level, so a change of binding energy between faces includes that of their potentials, and spectra wouldn't show it as it stands. Members can differ in their site and coverage, and their own records have the known errors."], "members": [{"member": "NbCl5", "note": "3d5/2 of Nb in Cl3Nb, bonded to 3 Cl, and to 4 Si and 4 Ni of the surface; counted from free NbCl5's Nb bonded to 5 Cl; its sort is unchecked against measurements", "r²SCAN": -6.42, "RPBE": -6.19, "PBEsol": -5.97}, {"member": "TaCl5", "note": "4f7/2 of Ta in Cl3Ta, bonded to 3 Cl, and to Si and 2 Ni of the surface; counted from free TaCl5's Ta bonded to 5 Cl; its sort is unchecked against measurements", "r²SCAN": -4.75, "RPBE": -4.63, "PBEsol": -4.44}], "agreement": {"margin": 0.1, "all methods": {"on_each_member's_sign": {"agree": 2, "disagree": 0}, "on_each_pair's_order": {"agree": 1, "disagree": 0}}, "RPBE against r²SCAN": {"on_each_member's_sign": {"agree": 2, "disagree": 0}, "on_each_pair's_order": {"agree": 1, "disagree": 0}, "mean_difference": 0.175, "mean_absolute_difference_as_percent_of_the_mean_size": 3.1, "mean_absolute_difference_in_changes_between_members_as_percent_of_their_mean_size": 6.6}, "PBEsol against r²SCAN": {"on_each_member's_sign": {"agree": 2, "disagree": 0}, "on_each_pair's_order": {"agree": 1, "disagree": 0}, "mean_difference": 0.38, "mean_absolute_difference_as_percent_of_the_mean_size": 6.8, "mean_absolute_difference_in_changes_between_members_as_percent_of_their_mean_size": 8.4}}}, {"quantity": "Cl 2p3/2 binding energy from the Fermi level, in eV", "methods_and_checks": ["Plane-wave PAW DFT in VASP 6.6.1, as the difference of total energies with and without a core hole, corrected on a surface for the hole's periodic images. Each functional takes the same structure, which r²SCAN+rVV10 in our DFT code relaxed, mostly from a learned potential's proposal. Each element's binding energies are tied to one measured line, so the functionals' agreement on their size shows little, and it's their changes between members that test them. The runs have a frozen core, and on our test molecules r²SCAN's 2p shifts of Al, Si, P and S were on average 6 to 7% larger than all-electron PySCF's, by up to 0.6 eV, and some metals' were off by as large a share or more. A small shift whose initial- and final-state parts nearly cancel can be off by a larger one. A member with unlike atoms of an element gives the sort that its note names. Unless the quantity names an element, that atom can be of another element from one member to the next, as the one that binds comes first. Outside metals each face has its own zero, its vacuum level, so a change of binding energy between faces includes that of their potentials, and spectra wouldn't show it as it stands. Members can differ in their site and coverage, and their own records have the known errors."], "members": [{"member": "NbCl5", "note": "2p3/2 of Cl in Cl3Nb, bonded to Nb, and to Si of the surface; the mean of 1 at 198.56 and 1 at 198.87 in r²SCAN; its sort is unchecked against measurements", "r²SCAN": 198.72, "RPBE": 198.73, "PBEsol": 198.78}, {"member": "MoCl5", "note": "2p3/2 of Cl in Cl4Mo, bonded to Mo, and to Si of the surface; its sort is unchecked against measurements", "r²SCAN": 199.03, "RPBE": 198.99, "PBEsol": 199.03}, {"member": "TaCl5", "note": "2p3/2 of Cl, bonded to Si of the surface; its sort is unchecked against measurements", "r²SCAN": 198.61, "RPBE": 198.61, "PBEsol": 198.63}, {"member": "WCl5", "note": "2p3/2 of Cl, bonded to Si of the surface; its sort is unchecked against measurements", "r²SCAN": 198.53, "RPBE": 198.55, "PBEsol": 198.59}], "agreement": {"margin": 0.1, "all methods": {"on_each_member's_sign": {"agree": 4, "disagree": 0}, "on_each_pair's_order": {"agree": 5, "disagree": 0, "too_close_to_tell": 1}}, "RPBE against r²SCAN": {"on_each_member's_sign": {"agree": 4, "disagree": 0}, "on_each_pair's_order": {"agree": 5, "disagree": 0, "too_close_to_tell": 1}, "mean_difference": -0.0025, "mean_absolute_difference_as_percent_of_the_mean_size": 0.0, "mean_absolute_difference_in_changes_between_members_as_percent_of_their_mean_size": 11.8}, "PBEsol against r²SCAN": {"on_each_member's_sign": {"agree": 4, "disagree": 0}, "on_each_pair's_order": {"agree": 5, "disagree": 0, "too_close_to_tell": 1}, "mean_difference": 0.035, "mean_absolute_difference_as_percent_of_the_mean_size": 0.0, "mean_absolute_difference_in_changes_between_members_as_percent_of_their_mean_size": 13.7}}}, {"quantity": "shift from the substrate's own line, of a surface atom that the species has changed, in eV", "methods_and_checks": ["Plane-wave PAW DFT in VASP 6.6.1, as the difference of total energies with and without a core hole, corrected on a surface for the hole's periodic images. Each functional takes the same structure, which r²SCAN+rVV10 in our DFT code relaxed, mostly from a learned potential's proposal. Each element's binding energies are tied to one measured line, so the functionals' agreement on their size shows little, and it's their changes between members that test them. The runs have a frozen core, and on our test molecules r²SCAN's 2p shifts of Al, Si, P and S were on average 6 to 7% larger than all-electron PySCF's, by up to 0.6 eV, and some metals' were off by as large a share or more. A small shift whose initial- and final-state parts nearly cancel can be off by a larger one. A member with unlike atoms of an element gives the sort that its note names. Unless the quantity names an element, that atom can be of another element from one member to the next, as the one that binds comes first. Outside metals each face has its own zero, its vacuum level, so a change of binding energy between faces includes that of their potentials, and spectra wouldn't show it as it stands. Members can differ in their site and coverage, and their own records have the known errors."], "members": [{"member": "NbCl5", "note": "2p3/2 of surface Ni bonded to 5 Si, and to Cl and Nb of the species; its sort is unchecked against measurements", "r²SCAN": -0.94, "RPBE": -0.9, "PBEsol": -0.87}, {"member": "MoCl5", "note": "2p3/2 of surface Ni bonded to 4 Si, and to Cl of the species; its sort is unchecked against measurements", "r²SCAN": -0.94, "RPBE": -0.92, "PBEsol": -0.91}, {"member": "TaCl5", "note": "2p3/2 of surface Ni bonded to 4 Si, and to Cl and Ta of the species; its sort is unchecked against measurements", "r²SCAN": -0.78, "RPBE": -0.76, "PBEsol": -0.75}, {"member": "WCl5", "note": "2p3/2 of surface Ni bonded to 4 Si, and to Cl and W of the species; its sort is unchecked against measurements", "r²SCAN": -0.74, "RPBE": -0.7, "PBEsol": -0.67}], "agreement": {"margin": 0.1, "all methods": {"on_each_member's_sign": {"agree": 4, "disagree": 0}, "on_each_pair's_order": {"agree": 4, "disagree": 0, "too_close_to_tell": 2}}, "RPBE against r²SCAN": {"on_each_member's_sign": {"agree": 4, "disagree": 0}, "on_each_pair's_order": {"agree": 4, "disagree": 0, "too_close_to_tell": 2}, "mean_difference": 0.03, "mean_absolute_difference_as_percent_of_the_mean_size": 3.5, "mean_absolute_difference_in_changes_between_members_as_percent_of_their_mean_size": 10.5}, "PBEsol against r²SCAN": {"on_each_member's_sign": {"agree": 4, "disagree": 0}, "on_each_pair's_order": {"agree": 4, "disagree": 0, "too_close_to_tell": 2}, "mean_difference": 0.05, "mean_absolute_difference_as_percent_of_the_mean_size": 5.9, "mean_absolute_difference_in_changes_between_members_as_percent_of_their_mean_size": 21.1}}}]}